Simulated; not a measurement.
{"formula": "LiGdF4", "space_group": "I4_1/a", "property": "relaxed structure and ground state", "method": {"name": "B3LYP", "program": "dft", "in_general": "The crystal is relaxed with density functional theory in a plane-wave PAW code, using B3LYP, a hybrid functional that was fitted to molecules, with a fifth of exact exchange, with spin. DFT starts from a learned potential's guess (PET-MAD or PET-OMat) where that lies near the starting structure, and from the starting structure too where the guess goes far. A few collinear magnetic orders are tried wherever a moment survives, and the relaxation keeps the starting symmetry unless such an order lowers it. All this is at 0 K, for perfectly ordered crystals, without zero-point energy, spin–orbit coupling, a Hubbard U or long-range dispersion forces. Here r²SCAN relaxes each crystal first and searches its magnetic orders. B3LYP then relaxes it again on a coarser k-mesh, and its energy is corrected to the usual mesh by the change that r²SCAN shows between the two. In HSE06, where we tested it, that leaves an error of about 2 meV per atom in an insulator, and up to 20 in a metal. Where both functionals give a crystal no moments and a gap of over 0.15 eV, and r²SCAN shows that the coarser mesh displaces its structure, that is corrected in the same way."}, "values": {"volume_Å3_per_atom": 12.75, "density_g_per_cm3": 5.22, "formation_energy_eV_per_atom": -4.045, "band_gap_eV": 9.61, "least_direct_gap_eV": 9.62, "magnetic_order": "antiferromagnetic", "net_spin_moment_μB_per_formula_unit": 0.0, "largest_atomic_spin_moment_μB": 6.87}, "structure": {"origin_choice": 2, "cell": {"a": 5.257, "c": 11.069}, "sites": [["Li", "4a", 0, 0.25, 0.125], ["Gd", "4b", 0, 0.25, 0.625], ["F", "16f", 0.1596, 0.0295, 0.7955]], "relaxed_in": "B3LYP", "starting_structure": "a calculated one, made by putting other elements into a structure from the Materials Project or the Crystallography Open Database and relaxing it with the learned potential PET-OMat", "before_relaxation": {"space_group": "I4_1/a", "origin_choice": 2, "cell": {"a": 5.285, "c": 11.048}, "sites": [["Li", "4a", 0, 0.25, 0.125], ["Gd", "4b", 0, 0.25, 0.625], ["F", "16f", 0.1624, 0.0298, 0.7948]]}}, "notes_on_the_results": {"notes": ["Relaxed LiGdF₄: space group I4_1/a, 12 atoms in the primitive cell, 12.75 Å³ per atom, 5.22 g/cm³", "Neighbours: Li has 4 F at 1.91 Å [LiF₄ tetrahedron, angles 102 to 125°]. Gd has 8 F (4 at 2.31 and 4 at 2.37 Å) [GdF₈ triangular dodecahedron]. F has 1 Li at 1.91 Å and 2 Gd at 2.31 and 2.37 Å. The shortest Li–Gd distance is 3.72 Å, Li–Li 3.82 Å and Gd–Gd 3.82 Å.", "Formation energy: −4.045 eV per atom, from bcc Li (space group Im-3m), ferromagnetic hcp Gd (space group P6_3/mmc) and F₂ molecules.", "Magnetism: antiferromagnetic, with no net moment. Spins are opposed in all of the Gd–Gd pairs at 3.82 Å and in none at 5.26 Å. The spins form alternating (001) layers, 2.8 Å apart. The moments within atomic spheres, whose radii are about 0.4 of each atom's shortest bond and so grow with it, are Gd ±6.87 μB. r²SCAN searched the magnetic orders from six collinear starts, and its best with opposed spins was then relaxed in B3LYP, as were parallel spins. In B3LYP it lies 0.3 meV per Gd below them, which is too little to rank them. In r²SCAN itself, the best order with opposed spins lies 0.4 meV per Gd below parallel spins.", "r²SCAN had relaxed the crystal to 12.38 Å³ per atom.", "Band gap (B3LYP): 9.61 eV, indirect, from a point near k = (0.24, 0.17, 1) to the zone-boundary point k = (0.5, 0.5, 0). The least direct gap is 9.62 eV, at a point near k = (0.24, 0.17, 1). On this structure r²SCAN's gap is 6.51 eV, and direct. Here k is in the reciprocal axes of the conventional cell."]}, "run_times": {"this_calculation": ["r²SCAN single point, 11 runs (spin-polarised): from 8 s (12 atoms, 3×3×3 k-mesh) to 34 s (12 atoms, 245 k-points) on 4 vCPUs (Intel Xeon), summing to 3.2 min.", "r²SCAN single point, 3 runs (24 atoms, 32 k-points, spin-polarised, light settings): 5 to 9 s each on 16 vCPUs (AMD EPYC), summing to 21 s.", "r²SCAN relaxation (12 atoms, 75 k-points, spin-polarised, 5 steps): 8 s on 16 vCPUs (AMD EPYC).", "B3LYP single point, 2 runs (12 atoms, 3×3×3 k-mesh, spin-polarised): 16 to 17 s each on 16 vCPUs (AMD EPYC).", "PBEsol+U single point, 2 runs (12 atoms, 16 k-points, spin-polarised): 6 to 7 s each on 4 vCPUs (Intel Xeon).", "B3LYP single point, 2 runs (12 atoms, 3×3×3 k-mesh, spin-polarised): 48 to 56 s each on 16 vCPUs (AMD EPYC).", "B3LYP relaxation, 2 runs (12 atoms, 3×3×3 k-mesh, spin-polarised, 6 steps): 32 s to 1.9 min each on 16 vCPUs.", "r²SCAN single point with band energies, 3 runs (12 atoms, 245 k-points, spin-polarised): from 10 s (bands at 30 k-points) to 13 s (bands at 41 k-points) on 16 vCPUs (AMD EPYC), summing to 36 s.", "B3LYP single point with band energies (12 atoms, 32 k-points, bands at 3 k-points, spin-polarised): 20 s on 16 vCPUs (AMD EPYC).", "Together these used 1.9 vCPU-hours."]}}